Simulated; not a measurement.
{"formula": "Sb2S3", "space_group": "Pnma", "property": "an insulator's gap by self-consistent GW, with excitons in the screening", "method": {"name": "QSGW with the vertex, starting from the crystal as relaxed in r²SCAN+rVV10", "program": "VASP 6.6.1; our DFT code", "as_run": ["QSGW with the vertex, by VASP on top of our DFT code's G₀W₀, on the structure that r²SCAN+rVV10 relaxed in our DFT code, without spin–orbit coupling or phonons. Starting from HSE06, the levels and orbitals are iterated in both G and the screening, first plainly and then with the attraction between electrons and holes in the screening."], "by_quantity": ["band gap, least direct gap: QSGW with the vertex"], "in_general": "Quasiparticle self-consistent GW, with a vertex that adds the attraction between electrons and holes to its screening, and so removes most of plain QSGW's excess. A like method missed measured gaps by 0.3 eV on average over 101 crystals (Großmann and colleagues, 2025). Spin–orbit coupling and phonons, which both narrow gaps, are left out. Our DFT code calculates the first step and VASP the further cycles. Our own scripts extrapolate the first step in plane waves and k-points, add the cycles' change, corrected for their coarse mesh, and interpolate onto denser bands.", "caveats": ["The vertex's step is from 3 k-points, with 56 filled bands and 59 empty ones. The numerical error is about ±0.15 eV, its largest part from the vertex's bands and cycles."]}, "notes": ["QSGW with the vertex, by VASP on top of our DFT code's G₀W₀, on the structure that r²SCAN+rVV10 relaxed in our DFT code, without spin–orbit coupling or phonons. Starting from HSE06, the levels and orbitals are iterated in both G and the screening, first plainly and then with the attraction between electrons and holes in the screening.", "The attraction between electrons and holes makes the electrons screen more strongly, and that is what narrows the gap."], "structure": {"cell": {"a": 11.479, "b": 3.842, "c": 11.214}, "sites": [["Sb", "4c", 0.0289, 0.25, 0.1732], ["Sb", "4c", 0.3526, 0.25, 0.965], ["S", "4c", 0.0496, 0.25, 0.6223], ["S", "4c", 0.2046, 0.25, 0.3091], ["S", "4c", 0.376, 0.25, 0.5608]], "relaxed_in": "r²SCAN+rVV10", "starting_structure": "a measured one from the Crystallography Open Database"}, "values": {"band_gap_by_QSGW_with_the_vertex_in_eV": 1.97, "least_direct_gap_by_QSGW_with_the_vertex_in_eV": 2.1}, "notes_on_the_results": {"notes": ["Band gap by QSGW with the vertex: 1.97 eV, indirect, from Γ to the zone-boundary point k = (0, 0, 0.5). At their nearest, the two edges' k-points lie 0.28 Å⁻¹ apart. The least direct gap is 2.10 eV, at Γ. Here k is in the reciprocal axes of the conventional cell.", "Between the two edge states HSE06 gives a gap of 1.82 eV, one step of GW from it gives 2.05, QSGW gives 2.10 and QSGW with the vertex gives 1.97.", "Spin–orbit coupling narrows r²SCAN's gap by 0.06 eV, which isn't included."], "on_the_method": {"uncertainty_of_the_calculation": {"band gap": "0.15 eV"}}}, "run_times": {"this_calculation": ["Our DFT code, G₀W₀@HSE06 quasiparticle energies with their ground state, 2 runs (20 atoms, 1,219 bands, 100 eV screening cutoff): 15 min (4 k-points) and 2.2 h (12 k-points) on 16 vCPUs (AMD EPYC).", "Our DFT code, G₀W₀@r²SCAN quasiparticle energies with their ground state, 2 runs (20 atoms, 2 k-points): 2.9 min (1,219 bands, 100 eV screening cutoff) and 19 min (1,328 bands, 105 eV screening cutoff) on 4 vCPUs (Intel Xeon).", "Our DFT code, G₀W₀@r²SCAN quasiparticle energies with their ground state (20 atoms, 2 k-points, 2,500 bands, 165 eV screening cutoff): 6.3 min on 16 vCPUs (Intel Xeon).", "Our DFT code, G₀W₀@r²SCAN quasiparticle energies with their ground state (20 atoms, 2 k-points, 4,828 bands, 260 eV screening cutoff): 16 min on 60 vCPUs (AMD EPYC).", "Our DFT code, r²SCAN+rVV10 single point with band energies, 2 runs (20 atoms, 20 k-points): 16 s (bands at 1 k-point) and 17 s (bands at 4 k-points) on 4 vCPUs (Intel Xeon).", "Our DFT code, r²SCAN single point, 2 runs (20 atoms): 14 s (20 k-points) and 20 s (90 k-points) on 4 vCPUs.", "Our DFT code, r²SCAN single point with band energies (20 atoms, 20 k-points, bands at 59 k-points): 15 s on 16 vCPUs (Intel Xeon).", "Our DFT code, r²SCAN single point with band energies, 5 runs (20 atoms, 20 k-points): from 10 s (bands at 2 k-points) to 27 s (bands at 16 k-points) on 4 vCPUs (Intel Xeon), summing to 99 s.", "Our DFT code, r²SCAN+SOC single point with band energies (20 atoms, 20 k-points, with a search for the band edges over many further k-points): 31 min on 16 vCPUs (Intel Xeon)."]}}